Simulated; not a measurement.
{"formula": "ZnAlON", "space_group": "Pca2_1", "property": "dielectric response", "method": {"name": "r²SCAN perturbation theory, at 0 K", "program": "dft", "known_error": "In our tests against measurements, in r²SCAN, electronic permittivities of main-group and closed-shell compounds were typically 4% too high (65 crystals), and static ones under 20 were 4% off (85, mostly measured at room temperature)."}, "notes": ["The indices and the reflectance, at normal incidence, hold well below the gap and above the vibrations, and the polarisability is by Clausius and Mossotti's relation. A single permittivity is a mean over directions, and the single index and the reflectance follow from the mean electronic permittivity. The principal indices are listed lowest first, and the birefringence is their spread.", "Tensors have x along a and y in the plane of a and b, and a Born tensor is that of the atom at its site's listed position, with a row for each direction of the field.", "The listed frequencies are harmonic, at Γ and transverse, with each degenerate set given once. Stability away from Γ wasn't calculated.", "The static permittivity is for a cell that keeps its shape, so it leaves out any part from a piezoelectric strain.", "The remaining notes are on the crystal's structure and ground state.", "The gap in r²SCAN is typically 20 to 30% too narrow, by our tests."], "values": {"static_permittivity": 8.68, "electronic_permittivity": 4.11, "ionic_permittivity": 4.57, "refractive_index": 2.03, "principal_refractive_indices": [2.02, 2.02, 2.039], "birefringence": 0.019, "reflectance_below_the_gap": 0.115, "electronic_polarisability_Å3_per_formula_unit": 5.35, "static_permittivity_tensor": [[8.36, 0, 0], [0, 7.63, 0], [0, 0, 10.0]], "electronic_permittivity_tensor": [[4.08, 0, 0], [0, 4.08, 0], [0, 0, 4.16]], "born_charges_e": [{"site": "Zn", "mean": 2.06, "tensor": [[1.99, 0.03, 0.03], [-0.01, 2.13, -0.01], [-0.03, 0.05, 2.04]]}, {"site": "Al", "mean": 2.54, "tensor": [[2.57, -0.02, -0.1], [0.09, 2.35, 0.05], [0.04, -0.08, 2.69]]}, {"site": "O", "mean": -2.22, "tensor": [[-2.11, 0.07, 0.01], [0.05, -2.41, 0], [0.03, -0.02, -2.14]]}, {"site": "N", "mean": -2.38, "tensor": [[-2.45, -0.11, -0.04], [-0.11, -2.08, 0.04], [-0.02, 0.06, -2.59]]}], "infrared_active_frequencies_cm-1": [126, 127, 141, 170, 196, 197, 198, 215, 301, 303, 345, 356, 364, 390, 416, 425, 452, 455, 456, 498, 522, 588, 600, 614, 633, 660, 667, 699, 711, 725, 726, 747, 763], "permittivity_that_each_adds": [0.03, 0.01, 0.0, 0.18, 0.0, 0.0, 0.25, 0.19, 0.16, 0.0, 0.03, 0.01, 0.74, 0.17, 0.63, 0.0, 0.02, 0.01, 0.09, 0.31, 0.02, 0.13, 0.12, 0.48, 0.0, 0.0, 0.04, 0.41, 0.36, 0.07, 0.0, 0.04, 0.04], "other_optical_frequencies_cm-1": [133, 154, 170, 334, 351, 424, 436, 484, 601, 625, 718, 744], "highest_polar_longitudinal_frequency_cm-1": 847}, "structure": {"cell": {"a": 5.477, "b": 6.311, "c": 5.097}, "sites": [["Zn", "4a", 0.0759, 0.1397, 0], ["Al", "4a", 0.0864, 0.6173, 0.0008], ["O", "4a", 0.0664, 0.1388, 0.4019], ["N", "4a", 0.0964, 0.6099, 0.3679]], "relaxed_in": "r²SCAN", "starting_structure": "a calculated one from the Open Quantum Materials Database"}, "ground_state": {"method": "r²SCAN", "program": "dft", "energy_above_hull_meV_per_atom": 9, "magnetic_order": "none"}, "notes_on_the_results": {"notes": ["Of the 4.57 that the ions add to the mean permittivity, 0.74 comes from the vibration at 364 cm⁻¹ (kinetic energy 74% O and 19% Al), 0.63 from that at 416 cm⁻¹ (87% O) and 0.48 from that at 614 cm⁻¹ (51% O and 39% Al). The lowest vibration that adds 0.1 or more is at 170 cm⁻¹ (69% Zn and 19% Al), and adds 0.18. The polar vibrations' mean frequency, weighted by what each adds and taken over inverse squares, is 358 cm⁻¹. That leaves out those under 170 cm⁻¹, which together add only 0.05.", "The lowest optical vibration's kinetic energy is 75% Zn and 11% Al, and the highest one's 83% N and 14% Al.", "The remaining notes are on the crystal's structure and ground state.", "The crystal lies 9 meV per atom above another structure of this formula, one from OQMD in space group Pmc2_1."]}, "run_times": {"this_property": ["r²SCAN DFPT Γ-point phonons, permittivity and Born charges with their ground state (16 atoms, 96 k-points, further k-points of its own for the field's response): 36 s on 16 vCPUs (AMD EPYC)."]}}